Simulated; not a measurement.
{"formula": "Sn3Bi3Sb", "space_group": "P-1", "property": "band gap", "method": {"name": "HSE06, without phonons or spin–orbit coupling, but for the values that name the coupling", "program": "dft", "known_error": "In our tests HSE06 closed several narrow gaps, of up to 0.3 eV, and an optical one of 0.75 eV. A zero can also be false where the real crystal has a lower symmetry."}, "caution": "The crystal's structure or ground state is in some doubt; see the notes after the results.", "values": {"band_gap_eV": 0.0, "band_gap_with_spin_orbit_eV": 0.0}, "structure": {"cell": {"a": 7.01, "b": 6.986, "c": 9.345, "alpha": 90.04, "beta": 107.01, "gamma": 101.52}, "sites": [["Sn", "2i", 0.0476, 0.0994, 0.288], ["Sn", "2i", 0.1575, 0.5247, 0.4176], ["Sn", "2i", 0.3779, 0.1841, 0.1364], ["Bi", "2i", 0.2534, 0.7556, 0.9972], ["Bi", "2i", 0.3135, 0.945, 0.5728], ["Bi", "2i", 0.4665, 0.3964, 0.7097], ["Sb", "2i", 0.1051, 0.3155, 0.8537]], "relaxed_in": "r²SCAN+rVV10", "starting_structure": "a calculated one from the Alexandria database"}, "ground_state": {"method": "r²SCAN+rVV10", "program": "dft", "energy_above_hull_meV_per_atom": 67, "band_gap_eV": 0.0, "band_gap_with_spin_orbit_eV": 0.0, "magnetic_order": "none"}, "notes_on_the_results": {"notes": ["When HSE06 is made self-consistent with spin–orbit coupling, there is still no gap.", "The remaining notes are on the crystal's structure and ground state.", "The crystal's relaxation moved far from the starting structure."]}, "run_times": {"this_property": ["HSE06 single point with band energies (14 atoms, 45 k-points, bands at 14 k-points): 42 s on 32 vCPUs (Intel Xeon).", "r²SCAN+SOC single point with band energies (14 atoms, 75 k-points, with a search for the band edges over many further k-points): 1.9 min on 16 vCPUs (Intel Xeon).", "HSE06+SOC single point with band energies (14 atoms, 45 k-points, bands at 5 k-points): 12 min on 8 vCPUs (AMD EPYC).", "r²SCAN single point (14 atoms, 24 k-points): 11 s on 4 vCPUs (AMD EPYC).", "r²SCAN single point (14 atoms, 245 k-points): 20 s on 16 vCPUs (Intel Xeon).", "r²SCAN single point with band energies (14 atoms, 120 k-points, bands at 319 k-points): 86 s on 16 vCPUs (Intel Xeon).", "Together these used 3.0 vCPU-hours."]}}